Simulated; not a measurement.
{"formula": "Ni3Au4", "space_group": "I4/mmm", "property": "magnetic ground state among collinear orders", "method": {"name": "r²SCAN", "program": "dft", "known_error": "On metals of V to Ni other than oxides and halides in our tests, it told rightly whether a magnet has a net moment or is an antiferromagnet in 82 of 96, made strong magnets' net moments 14% too large on average, and gave moments to 13 of 22 that have no magnetic order. Its competing phases and elements may have used any of our builds. Put on one zero, their energies agreed within 0.13 meV per atom in nine of ten, but about one magnetic run in fifty ended in another state."}, "notes": ["The moments are spins alone, and a site's is that within a sphere whose radius is about 0.4 of its atom's shortest bond.", "A label such as Ni1 counts that element's sites, in the structure's order.", "The values with spin–orbit coupling rest on a further run, with no atom moved and the spins started along c. All the others leave it out.", "Moments that are too large can reverse the polarisation's sign, as they do in iron.", "In our tests r²SCAN made most magnetic metals' net moments too large, a few by over half. A weak moment can be several times too large, and even a large one may not be real."], "caution": "Some of these results are doubtful; see the notes after them.", "values": {"magnetic_order": "ferromagnetic", "kind_of_order_is_decided_in_this_method": false, "net_moment_μB_per_formula_unit": 1.16, "magnetisation_T": 0.13, "site_moments_μB": {"Ni1": -0.21, "Ni2": 0.74}, "spin_polarisation_at_fermi_level_percent": -23, "with_spin_orbit": {"sizes_of_spin_moments_μB": {"Ni": {"from": 0.01, "to": 0.73}}, "net_spin_moment_μB_per_formula_unit": 1.33}, "without_it_on_the_same_k_points": {"sizes_of_spin_moments_μB": {"Ni": {"from": 0.03, "to": 0.74}}, "net_spin_moment_μB_per_formula_unit": 1.36}, "list_of_orders": [{"order": "parallel spins", "energy_meV_per_magnetic_atom": 0}, {"order": "another order (0.8 μB on only 2/3 of the Ni)", "energy_meV_per_magnetic_atom": 0.1}, {"order": "spins opposed in 1/4 of the Ni2–Ni2 pairs at 2.39 Å and 3/4 of the Ni1–Ni2 pairs at 5.89 Å", "energy_meV_per_magnetic_atom": 45}]}, "structure": {"cell": {"a": 2.875, "c": 24.622}, "sites": [["Ni", "2a", 0, 0, 0], ["Ni", "4e", 0, 0, 0.2755], ["Au", "4e", 0, 0, 0.1549], ["Au", "4e", 0, 0, 0.4318]], "relaxed_in": "r²SCAN", "starting_structure": "a calculated one from the Alexandria database"}, "ground_state": {"method": "r²SCAN", "program": "dft", "energy_above_hull_meV_per_atom": 87}, "notes_on_the_results": {"notes": ["By their coarse meshes of k-points, the list's energies can be several meV off.", "The polarisation is averaged over about 0.1 eV, and is negative since it favours the minority spin.", "The magnetic order is undecided, since the lowest states are too close to rank with confidence. One of them has opposed spins and no net moment, and the values are for another.", "This is the lowest state found from 12 collinear starts. The list's distances and energies, per magnetic atom, are from rougher runs with fewer k-points, on the structure relaxed from parallel spins. With the full k-points, and relaxed only where that promised a gain, the best other state lies 0.7 meV per magnetic atom higher. The list leaves out further states, from +46 up. The atoms that count as magnetic here are 2/3 of the Ni."]}}